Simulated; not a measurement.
{"formula": "La3Fe4Si4", "space_group": "I-43m", "property": "magnetocrystalline anisotropy and orbital moments", "method": {"name": "r²SCAN with spin–orbit coupling, by second variation with a local stand-in for r²SCAN's exchange–correlation kernel in the spins' response", "program": "dft", "known_error": "We haven't tested its orbital moments against measurements."}, "notes": ["Orbital moments are means over a site's atoms, within atomic spheres, in second variation, and positive where parallel to the atom's spin.", "The finest k-mesh has 125 points, with 224 empty bands and a smearing of 0.1 eV.", "The remaining notes are on the crystal's structure and ground state.", "r²SCAN puts the magnetic metals Cr, Fe and Co too low in energy beside many of their compounds, so one that has been made can seem unstable, most of all where that element is among its competing phases.", "r²SCAN can give a metal moments that are too large, or that the real one lacks, and can choose the wrong order."], "structure": {"cell": {"a": 7.464}, "sites": [["La", "6b", 0, 0.5, 0.5], ["Fe", "8c", 0.1266, 0.1266, 0.1266], ["Si", "8c", 0.3096, 0.3096, 0.3096]], "relaxed_in": "r²SCAN", "starting_structure": "a calculated one from the Alexandria database"}, "values": {"anisotropy_constant_MJ_per_m3": null, "orbital_moments_μB": {"spins along a": {"La": -0.002, "Fe": 0.068}}}, "ground_state": {"method": "r²SCAN", "program": "dft", "energy_above_hull_meV_per_atom": 109, "magnetic_order": "antiferromagnetic"}, "notes_on_the_results": {"notes": ["In the calculated order, spins are parallel out to 2.67 Å, and opposed in all of the Fe–Fe pairs at 4.55 Å and in none at 5.89 Å. The real crystal's pattern can be another.", "Spin–orbit coupling is added to the collinear state by second variation. In r²SCAN the spin moments within atomic spheres are La ±0.04, Fe ±2.40 μB.", "The crystal and its order are cubic, so to second order in the coupling no direction is favoured. The fourth-order constant that is left isn't calculated. In a metal it is usually some hundredths of a MJ/m³, but can be much more where an atom has a large orbital moment."]}, "run_times": {"this_property": ["r²SCAN single point with force-theorem magnetic anisotropy (22 atoms, 5×5×5 k-mesh, spin-polarised): 72 s on 16 vCPUs (Intel Xeon)."]}}